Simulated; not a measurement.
{"material": "amorphous B₇₈H₁₂Si₁₀ at 1.685 g/cm³", "family": "covalent amorphous films", "design": {"base": "B", "second": "Si", "second_percent": 10, "third": "H", "third_percent": 12, "fourth": null, "fourth_percent": 0, "packing": 73}, "nominal_atomic_percent": {"B": 78.0, "H": 12.0, "Si": 10.0}, "method": "One cell of this glass, which learned potentials quenched from the melt and DFT then relaxed. One cell's values scatter about the glass's. Springs hindered gas molecules from forming while it was hot, and where there is Si they also hinder any O from bonding to C or H. The density is an input. So fast a quench leaves far more dangling bonds than a real film has, and the composition may really crystallise or unmix. VASP then calculated the cells in r²SCAN+rVV10 at one k-point, without spin. A cell counts as relaxed if no force is over 0.15 eV/Å. A learned potential proposes how the ions follow a strain or a field, and directions in which it slides are pinned. That can leave one cell's modulus a fifth too high. The moduli are Voigt's averages, an upper bound. Neighbours are counted within 0.4 Å of the sum of their covalent radii but not across four-membered rings, and their means are over the atoms other than hydrogen. The mean bond length averages each kind of bond's median, and leaves out bonds to hydrogen. The formation energy is from the elements' crystals and molecules, whose runs had their own cutoff and k-meshes, with no correction. The electrons' responses are plain r²SCAN's. The spectrum is of independent electrons on a finer mesh, with the empty bands raised by HSE06's shift. The index is at 633 nm, from ε∞ in a finite field, with that spectrum's dispersion. A defect's absorption can pull a cell's index below √ε∞.", "check_against_measurements": {"summary": "Against measurements on deposited films, at their measured densities, this method's mean error, and its root-mean-square error in a change, were: Young's modulus 15% high and 31% (9 cases, and 4 with no value); index 31% high and 76% (10 cases, and 7 with no value); dielectric constant κ 4% low and 23% (13 cases, and 1 with no value). Over amorphous materials of all sorts, they were 1% high and 2% for 50 bond lengths, and 1% high and 13% for 53 coordination numbers. The index did no better than predicting no change. No formation energy or thermal conductivity was compared.", "properties": {"Young's modulus": {"bar": "missed, with an error in a change of 31%, against a bar of 22% and 143% for predicting no change", "least_change_taken_as_resolved": "37%"}, "dielectric constant κ": {"bar": "missed, with an error in a change of 23%, against a bar of 15% and 40% for predicting no change", "least_change_taken_as_resolved": "27%"}, "mean bond length": {"bar": "missed, with an error in a change of 2.7% among films, against a bar of 2% and 22% for predicting no change", "least_change_taken_as_resolved": "4%"}, "mean coordination number": {"bar": "missed, with an error in a change of 13% (15% among films), against a bar of 10% and 69% for predicting no change", "least_change_taken_as_resolved": "17%"}}, "failed": {"refractive index": "an error in a change of 76%, against a bar of 3.5% and 18% for predicting no change"}}, "atoms_in_the_cell": {"B": 85, "H": 13, "Si": 11}, "density_g_per_cm3": 1.685, "youngs_modulus_gpa": 115.443, "mean_coordination": 5.49, "mean_bond_length_angstrom": 1.836, "formation_energy_ev_per_atom": 0.257, "pressure_gpa": -1.978, "bulk_modulus_gpa": 63.631, "shear_modulus_gpa": 48.197, "hse06_gap_between_levels_at_gamma_ev": 0.683, "failures": ["It gave no response to a field. Its ε∞ was very uneven or far too large, as a level in the gap can make it, and is left out."], "structure_from_the_learned_potential": {"cubic_cell_side_angstrom": 10.694, "positions_angstrom": {"B": [[10.157, 3.867, 8.199], [2.45, 3.369, 0.664], [7.325, 6.254, 9.408], [1.989, 9.448, 1.587], [0.546, 4.901, 9.069], [9.945, 4.423, 6.58], [0.353, 8.688, 9.645], [4.536, 0.853, 0.857], [8.289, 8.509, 7.818], [7.026, 3.765, 0.886], [1.166, 3.321, 8.585], [5.706, 8.786, 9.217], [6.601, 5.119, 10.665], [3.021, 10.442, 8.623], [7.512, 5.455, 1.518], [8.135, 2.636, 3.118], [1.764, 4.862, 0.966], [4.497, 2.815, 4.883], [8.867, 6.717, 8.535], [8.361, 2.708, 1.301], [0.548, 9.214, 0.608], [9.524, 3.592, 2.454], [8.389, 9.665, 9.283], [4.407, 4.593, 4.667], [5.47, 5.539, 9.332], [3.464, 2.78, 6.29], [6.39, 8.357, 7.641], [10.056, 5.639, 7.911], [2.939, 0.141, 0.965], [2.036, 3.55, 7.031], [8.367, 8.601, 0.019], [3.736, 0.115, 10.147], [1.967, 2.409, 9.922], [8.662, 1.077, 3.736], [0.325, 5.157, 0.022], [1.349, 9.582, 8.433], [10.217, 2.681, 1.047], [9.682, 5.996, 0.679], [1.991, 5.372, 6.696], [4.095, 9.209, 9.39], [9.299, 6.874, 3.336], [2.895, 8.708, 8.234], [1.543, 7.784, 0.124], [0.582, 10.413, 9.921], [9.358, 0.17, 2.349], [6.846, 7.685, 10.432], [6.022, 7.14, 8.83], [4.718, 4.007, 6.159], [8.76, 6.954, 10.282], [9.207, 1.212, 0.852], [0.854, 6.428, 1.032], [7.9, 1.124, 2.076], [3.649, 4.7, 9.152], [10.191, 3.321, 5.376], [6.277, 6.524, 1.149], [3.088, 7.67, 9.709], [9.095, 5.358, 2.25], [9.407, 8.252, 9.318], [2.061, 0.706, 10.087], [1.566, 7.737, 8.858], [5.612, 1.82, 8.597], [7.799, 4.094, 2.469], [3.03, 4.54, 5.742], [0.221, 2.547, 2.668], [6.975, 2.477, 7.862], [0.334, 3.076, 6.898], [3.089, 3.558, 4.281], [9.705, 2.546, 3.957], [4.978, 5.707, 0.423], [1.2, 0.152, 0.871], [6.846, 9.872, 8.493], [3.541, 4.71, 0.236], [1.139, 6.257, 8.029], [4.717, 1.772, 9.997], [6.932, 9.515, 10.296], [10.311, 6.747, 2.171], [3.619, 3.188, 10.016], [6.323, 0.619, 7.666], [3.971, 6.232, 9.902], [2.175, 4.78, 8.302], [7.362, 6.914, 7.688], [0.059, 1.097, 1.695], [0.761, 3.479, 0.08], [10.454, 1.02, 3.467], [0.989, 4.232, 5.762]], "H": [[8.136, 0.509, 4.64], [6.363, 0.548, 6.475], [7.083, 2.773, 6.701], [8.865, 8.885, 6.835], [8.553, 7.233, 4.177], [7.243, 6.236, 6.71], [5.813, 8.541, 6.616], [4.823, 5.474, 3.979], [0.78, 9.916, 7.438], [1.962, 9.124, 2.736], [3.266, 8.395, 7.141], [5.254, 1.99, 4.469], [0.516, 0.43, 4.182]], "Si": [[9.516, 8.917, 1.687], [4.004, 1.185, 7.561], [0.208, 6.223, 6.061], [6.352, 0.04, 1.239], [8.785, 2.507, 8.641], [9.481, 0.578, 9.641], [3.641, 8.791, 0.639], [5.806, 8.378, 1.508], [1.986, 3.376, 2.658], [5.021, 3.019, 0.899], [5.419, 3.907, 7.967]]}}, "structure_relaxed_by_dft": {"cubic_cell_side_angstrom": 10.694, "positions_angstrom": {"B": [[10.269, 3.788, 8.079], [2.479, 3.412, 0.57], [7.261, 6.26, 9.417], [1.937, 9.382, 1.542], [0.562, 4.835, 9.075], [10.086, 4.497, 6.507], [0.304, 8.656, 9.615], [4.496, 0.725, 0.937], [8.247, 8.489, 7.825], [7.077, 3.842, 0.952], [1.288, 3.34, 8.567], [5.667, 8.799, 9.252], [6.578, 5.159, 0.028], [2.994, 10.379, 8.665], [7.475, 5.472, 1.622], [8.198, 2.669, 3.168], [1.771, 4.877, 0.911], [4.251, 2.772, 4.972], [8.806, 6.662, 8.542], [8.366, 2.754, 1.306], [0.48, 9.198, 0.6], [9.581, 3.66, 2.43], [8.343, 9.657, 9.295], [4.286, 4.5, 4.678], [5.494, 5.547, 9.375], [3.707, 2.646, 6.704], [6.345, 8.354, 7.673], [10.034, 5.585, 7.956], [2.905, 0.12, 0.991], [2.297, 3.552, 7.083], [8.327, 8.595, 0.029], [3.704, 0.121, 10.134], [1.995, 2.394, 9.893], [8.766, 1.126, 3.731], [0.232, 5.061, 0.04], [1.318, 9.526, 8.414], [10.2, 2.743, 0.989], [9.691, 6.025, 0.66], [1.949, 5.454, 6.728], [4.059, 9.179, 9.419], [9.21, 7.183, 3.115], [2.886, 8.669, 8.245], [1.496, 7.791, 0.112], [0.57, 10.379, 9.886], [9.385, 0.212, 2.325], [6.784, 7.695, 10.483], [5.984, 7.175, 8.893], [4.617, 3.968, 6.184], [8.741, 6.958, 10.303], [9.192, 1.279, 0.807], [0.863, 6.408, 1.014], [7.925, 1.179, 2.091], [3.715, 4.736, 9.112], [10.388, 3.468, 5.269], [6.232, 6.531, 1.236], [3.083, 7.673, 9.737], [9.105, 5.382, 2.216], [9.357, 8.233, 9.289], [2.042, 0.687, 10.081], [1.559, 7.718, 8.891], [5.771, 1.715, 8.844], [7.849, 4.1, 2.505], [2.89, 4.839, 5.578], [0.287, 2.592, 2.556], [6.965, 2.48, 7.934], [0.62, 3.267, 6.804], [2.821, 3.621, 4.303], [9.828, 2.628, 3.912], [4.956, 5.718, 0.498], [1.164, 0.124, 0.808], [6.807, 9.863, 8.532], [3.563, 4.74, 0.187], [1.105, 6.213, 8.065], [4.77, 1.718, 10.145], [6.904, 9.523, 10.328], [10.325, 6.726, 2.124], [3.657, 3.161, 9.964], [6.266, 0.59, 7.709], [4.013, 6.26, 9.896], [2.223, 4.838, 8.302], [7.313, 6.905, 7.695], [0.07, 1.138, 1.612], [0.823, 3.488, 10.667], [10.539, 1.08, 3.39], [1.567, 3.463, 5.472]], "H": [[8.273, 0.574, 4.665], [6.247, 0.554, 6.503], [7.025, 2.717, 6.745], [8.777, 8.868, 6.823], [8.383, 7.417, 3.923], [7.128, 6.215, 6.737], [5.725, 8.498, 6.666], [4.824, 5.264, 3.938], [0.777, 9.822, 7.389], [1.895, 9.042, 2.687], [3.27, 8.33, 7.166], [4.94, 1.941, 4.461], [0.634, 0.492, 4.067]], "Si": [[9.475, 8.953, 1.68], [4.138, 1.004, 7.702], [0.131, 6.485, 6.139], [6.368, 0.011, 1.298], [8.844, 2.456, 8.584], [9.473, 0.526, 9.623], [3.654, 8.796, 0.676], [5.765, 8.381, 1.638], [1.983, 3.542, 2.573], [4.997, 3.257, 0.896], [5.37, 3.844, 7.997]]}}, "run_times": ["melt and quenches on learned NEPs in LAMMPS, and an anneal on PET-MAD-S 1.6, 6 runs (109 atoms): 3,513 to 7,608 s each on 4 vCPUs (AMD EPYC, Intel Xeon).", "r²SCAN+rVV10 relaxation in VASP, 6 runs (109 atoms): 470 to 1,469 s each on 16 vCPUs (AMD EPYC, Intel Xeon).", "r²SCAN response to a field in VASP, 3 runs (109 atoms): 442 to 1,931 s each on 16 vCPUs (AMD EPYC, Intel Xeon).", "a step, with no result, 3 runs: 5,038 to 6,775 s each on 16 vCPUs (AMD EPYC).", "r²SCAN+rVV10 force constants in VASP, with no result, 2 runs: 291 to 373 s each on 16 vCPUs (AMD EPYC, Intel Xeon).", "r²SCAN+rVV10 elastic constants in VASP, 5 runs (109 atoms): 571 to 3,328 s each on 16 vCPUs (AMD EPYC, Intel Xeon).", "HSE06 levels in VASP, 4 runs (109 atoms): 58 to 74 s each on 16 vCPUs (AMD EPYC, Intel Xeon).", "r²SCAN optical spectrum in VASP, 4 runs (109 atoms): 151 to 259 s each on 16 vCPUs (AMD EPYC, Intel Xeon).", "r²SCAN+rVV10 force constants in VASP (109 atoms): 654 s on 16 vCPUs (AMD EPYC).", "r²SCAN response to a field in VASP, with no result: 130 s on 16 vCPUs (AMD EPYC).", "r²SCAN+rVV10 elastic constants in VASP, with no result: 446 s on 16 vCPUs (AMD EPYC)."]}